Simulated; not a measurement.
{"formula": "SrOsO4", "space_group": "Pbcm", "property": "Mössbauer parameters", "of": {"nucleus": "189Os"}, "method": {"name": "r²SCAN", "program": "dft", "known_error": "These runs use the DFT code's usual PAW data, as the ground state did."}, "notes": ["The parameters are for atoms at rest. Velocities are for the γ ray of 36.2 keV. The coupling is eQVzz, for the ground level's tabulated quadrupole moment Q of +860 mb (Stone, IAEA, INDC(NDS)-0833, 2021).", "The hyperfine field rests on the calculated magnetic order, leaves out its orbital and dipolar parts, which can be as large, and isn't given as a value. It has hardly been tested at this nucleus, and may be several times off.", "The isomer shift is against a source of ¹⁸⁹Ir, from the density at the nucleus by a straight line that is fitted to the measured shifts of 5 sites. So few sites, none of them in an alloy, make the known error itself unsure, and three of them are complex ions, which we calculated in salts of our own choice. We haven't compared this nucleus's calculated couplings with measured ones.", "Spin–orbit coupling is left out, which can move the gradients at and beside Os. In our tests it moved some heavy elements' by next to nothing, and Bi's in Bi₂Se₃ by over half.", "The gradients are those of the magnetic state, whose order, uneven filling of the orbitals or slight distortion can give a site a gradient or an asymmetry that the structure's symmetry forbids.", "The gradient at Os depends on how its open d shell is filled, which spin–orbit coupling, left out here, can change. In our tests on four salts of Fe with nearly degenerate d orbitals, the splittings were mostly 1.6 to 3 times too large.", "The remaining notes are on the crystal's structure and ground state.", "Without a U, r²SCAN can turn an insulating oxide or halide with moments into a metal.", "The magnetic orders were compared without spin–orbit coupling, which is strong on Os, and can change which is lowest.", "r²SCAN can give a metal moments that are too large, or that the real one lacks, and can choose the wrong order."], "caution": "The crystal's structure or ground state is in some doubt; see the notes after the results.", "structure": {"cell": {"a": 5.446, "b": 7.441, "c": 7.393}, "sites": [["Sr", "4d", 0.4734, 0.19, 0.25], ["Os", "4a", 0, 0, 0], ["O", "4c", 0.138, 0.25, 0], ["O", "4d", 0.1093, 0.5224, 0.25], ["O", "8e", 0.3025, 0.5781, 0.5723]], "relaxed_in": "r²SCAN", "starting_structure": "a guess, made by putting other elements into another crystal's structure, and relaxing or resizing it with learned potentials"}, "values": {"sites": {"Os": {"isomer_shift_mm_per_s": -0.62, "quadrupole_coupling_mm_per_s": -31.57, "Vzz_1e21_V_per_m2": -44.3, "asymmetry": 0.71, "Vzz_axis": "towards a neighbouring O", "contact_hyperfine_field_T": null}}}, "ground_state": {"method": "r²SCAN", "program": "dft", "energy_above_hull_meV_per_atom": 1, "magnetic_order": "antiferromagnetic"}, "notes_on_the_results": {"notes": ["At Os the calculation gives a contact hyperfine field of size 63.0 T.", "By Löwdin's projections in the DFT code, Os's d orbitals hold 5.63 electrons, and dxy + dx²−y² − (dxz + dyz)/2 − dz² is +0.15, with z along the axis of Vzz. These counts move charge from anions to cations, so they compare only between sites with like neighbours, and to about 0.03 electron. A positive imbalance makes Vzz more positive, but uneven p orbitals, which aren't counted, often outweigh it.", "The remaining notes are on the crystal's structure and ground state.", "Learned potentials relaxed some other structures of this formula and put them higher, and DFT didn't calculate them, so one may still be lower."]}, "run_times": {"this_property": ["r²SCAN single point with electric field gradients (24 atoms, 576 k-points, spin-polarised): 2.4 min on 16 vCPUs (Intel Xeon).", "r²SCAN single point with electric field gradients on a coarser k-mesh as a check (24 atoms, 300 k-points, spin-polarised): 74 s on 16 vCPUs (Intel Xeon).", "r²SCAN single point (24 atoms, 300 k-points, spin-polarised): 72 s on 16 vCPUs (Intel Xeon).", "Together these used 77 vCPU-minutes."]}}